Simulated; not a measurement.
{"formula": "Ca3Cu2Si4", "space_group": "C2/m", "property": "relaxed structure and formation energy", "method": {"name": "r²SCAN", "program": "dft", "known_error": "On alloys and other crystals with few anions or none in our tests, it missed measured formation enthalpies by 0.05 eV per atom and volumes by 1.5% on average. Its competing phases and elements may have used any of our builds. Put on one zero, their energies agreed within 0.13 meV per atom in nine of ten, but about one magnetic run in fifty ended in another state."}, "notes": ["A learned potential took the relaxation's first steps, and DFT finished it. No distortion of lower symmetry was looked for, except any that an order of spins or orbitals brings, so the crystal may be unstable against one.", "The hull is built from a list of measured and predicted phases of these elements, in the same method. Most of those were relaxed by a learned potential and then loosely by DFT, which in a few left the potential's cell as it was.", "In our tests the cohesive energies of 22 transition metals missed by 0.4 eV per atom on average, and a compound carries its elements' errors in proportion.", "The states at the Fermi level are averaged over about 0.1 eV.", "A label such as Ca1 counts that element's sites, in the structure's order.", "The formation energy is relative to fcc Ca, fcc Cu and diamond Si.", "Our list of phases has no other structure of this formula, so none was compared."], "caution": "Some of these results are doubtful; see the notes after them.", "values": {"formation_energy_eV_per_atom": -0.519, "energy_above_hull_meV_per_atom": 5, "cohesive_energy_eV_per_atom": 4.15, "band_gap_eV": 0.0, "states_at_fermi_level_per_eV_per_atom": 0.36, "unenhanced_sommerfeld_coefficient_mJ_per_K2_per_mol_of_atoms": 0.84, "density_g_per_cm3": 3.29, "volume_Å3_per_atom": 20.19, "magnetic_order": "none", "dimensions_of_bonding": 3, "is_polar": false, "nearest_neighbours_Å": {"Cu–Si": 2.29, "Ca–Si": 3.14}, "neighbours": {"Ca1": "8 Si (4 at 3.14, 2 at 3.19 and 2 at 3.26 Å) and 4 Cu at 3.16 Å", "Ca2": "8 Si at 3.14 to 3.29 Å and 4 Cu (1 at 3.16, 1 at 3.17 and 2 at 3.20 Å)", "Cu": "3 Si at 2.29 Å and 6 Ca (3 at 3.16, 1 at 3.17 and 2 at 3.20 Å)", "Si1": "2 Cu at 2.29 Å, 1 Si at 2.34 Å and 6 Ca (4 at 3.14, 1 at 3.19 and 1 at 3.22 Å)", "Si2": "1 Cu at 2.29 Å, 2 Si at 2.39 Å and 6 Ca at 3.14 to 3.29 Å"}, "shortest_distances_of_other_pairs_Å": {"Ca–Ca": 3.96, "Cu–Cu": 3.96}, "lowest_mixture_of_other_formulas": [{"formula": "Ca2CuSi3", "space_group": "Fmmm", "share_of_atoms": 0.75, "formation_energy_eV_per_atom": -0.568, "structure_is_by_analogy": true}, {"formula": "CaCu2Si", "space_group": "P6_3/mmc", "share_of_atoms": 0.194, "formation_energy_eV_per_atom": -0.344, "structure_is_from": "Alexandria"}, {"formula": "Ca5Si3", "space_group": "I4/mcm", "share_of_atoms": 0.056, "formation_energy_eV_per_atom": -0.564, "structure_is_from": "the Materials Project"}], "energy_above_that_mixture_meV_per_atom": 5}, "structure": {"cell": {"a": 11.198, "b": 3.959, "c": 8.268, "beta": 97.42}, "sites": [["Ca", "2a", 0, 0, 0], ["Ca", "4i", 0.3353, 0, 0.3367], ["Cu", "4i", 0.3904, 0, 0.7211], ["Si", "4i", 0.0548, 0, 0.3884], ["Si", "4i", 0.2812, 0, 0.9364]], "relaxed_in": "r²SCAN", "before_relaxation": {"source": "a calculated one from the Alexandria database", "space_group": "C2/m", "cell": {"a": 10.448, "b": 4.166, "c": 8.201, "beta": 102.41}, "sites": [["Ca", "2a", 0, 0, 0], ["Ca", "4i", 0.3761, 0, 0.3045], ["Cu", "4i", 0.3222, 0, 0.6532], ["Si", "4i", 0.0934, 0, 0.4278], ["Si", "4i", 0.2815, 0, 0.9336]]}}, "notes_on_the_results": {"notes": ["The crystal's relaxation moved far from the starting structure.", "No moments survive from a start with parallel spins."]}, "run_times": {"relaxation_and_ground_state": ["The learned potential PET-MAD, first guess at the structure, which DFT may not use (9 atoms): 12 s on 4 vCPUs (AMD EPYC).", "r²SCAN single point, 2 runs (9 atoms): 12 s (60 k-points, spin-polarised) and 14 s (200 k-points, light settings) on 4 vCPUs (AMD EPYC).", "r²SCAN single point, 2 runs (9 atoms): 6 s (200 k-points, spin-polarised, light settings) and 16 s (540 k-points) on 16 vCPUs (AMD EPYC).", "r²SCAN relaxation, 2 runs (9 atoms, 240 k-points): 10 s (2 steps) and 24 s (13 steps) on 16 vCPUs (AMD EPYC).", "r²SCAN single point with band energies (9 atoms, 240 k-points, bands at 353 k-points): 12 s on 16 vCPUs (AMD EPYC).", "Together these used 21 vCPU-minutes."]}}